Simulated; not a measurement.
{"formula": "Ba2WO5", "space_group": "Pnma", "property": "band gap under pressure", "method": {"name": "r²SCAN, from cells of slightly less and more volume with the shape and atoms relaxed, at 0 K", "program": "dft", "known_error": "In our tests of r²SCAN on nine mostly stiff crystals without moments, the gap's dE/d ln V was on average 1.0 eV from the measured one and its dE/dP 7 meV per GPa, though a soft crystal's error per GPa can be many times that."}, "notes": ["The slopes leave out spin–orbit coupling, which can change them.", "The remaining notes are on the crystal's structure and ground state.", "In a wide-gap oxide of Ti, V, Nb, Ta, Mo or W, the gap in r²SCAN is typically 0 to 15% below the measured edge of absorption, by our tests."], "caution": "Some of these results are doubtful; see the notes after them.", "values": {"gap_slope_with_pressure_meV_per_GPa": 5.8, "gap_slope_with_log_volume_eV": -0.52, "least_direct_gap_slope_with_log_volume_eV": -0.85, "hydrostatic_bulk_modulus_GPa": 89.1}, "structure": {"cell": {"a": 7.422, "b": 5.736, "c": 11.533}, "sites": [["Ba", "4c", 0.0218, 0.25, 0.2143], ["Ba", "4c", 0.3229, 0.25, 0.9158], ["W", "4c", 0.322, 0.25, 0.5657], ["O", "4a", 0, 0, 0], ["O", "4c", 0.2251, 0.25, 0.4092], ["O", "4c", 0.4734, 0.25, 0.6947], ["O", "8d", 0.1768, 0.0103, 0.6143]], "relaxed_in": "r²SCAN", "starting_structure": "a calculated one from the Materials Project"}, "ground_state": {"method": "r²SCAN", "program": "dft", "energy_above_hull_meV_per_atom": 0, "band_gap_eV": 3.25, "band_gap_with_spin_orbit_eV": 3.23, "magnetic_order": "none"}, "notes_on_the_results": {"notes": ["With 2% less and more volume (steps of 0.02 in ln V), and the shape and atoms relaxed, the pressure changes by +1.90 and −1.66 GPa, which is a bulk modulus of 89.1 GPa. Each 1% of volume changes a by 0.44%, b by 0.28% and c by 0.28%.", "The r²SCAN gap changes by +11 meV when squeezed and by −10 meV when stretched, so dE/d ln V is −0.52 eV and dE/dP is 5.8 meV per GPa.", "The least direct gap changes by +18 meV when squeezed and by −15 meV when stretched, so its dE/d ln V is −0.85 eV and its dE/dP is 9.5 meV per GPa.", "A slope of under 1 eV in the volume is within the method's error, so even its sign is unsure."]}, "run_times": {"this_property": ["r²SCAN relaxation in a fixed cell, 8 runs (32 atoms, 80 k-points): from 35 s (3 steps) to 1.7 min (8 steps) on 16 vCPUs (AMD EPYC), summing to 8.3 min.", "r²SCAN single point with band energies, 3 runs (32 atoms): from 12 s (16 k-points, bands at 35 k-points) to 40 s (24 k-points, bands at 30 k-points) on 16 vCPUs (AMD EPYC), summing to 65 s.", "Together these used 2.5 vCPU-hours."]}}